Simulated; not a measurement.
{"case": "Sn in place of Si at the interface of C54-TiSi₂(311) on Si(111)", "method": "The results below are calculated by density functional theory, and not measured. Each follows the name of its functional. The learned potential PET-MAD relaxed 306 starting structures. From its lowest, r²SCAN in our DFT code (PAW, 500 eV, Gaussian smearing of 0.1 eV) relaxed 17 to 0.02 eV/Å on a shifted 3×2 k-mesh, and gave the listed sites' values on 6×4. The slab has a dipole correction. Its two ends are held, at the distance that PET-MAD's relaxation or else the clean cell gave, unless r²SCAN's stress across it was over 0.3 GPa and so reset that. HSE06, also in our DFT code, ran on the whole cell at r²SCAN's structures. Its value is its difference from r²SCAN on 4×3, added to r²SCAN's. Taking that on 3×2 instead moves the energies and shifts that are given by up to 0.01 eV. For 5 of HSE06's sites our DFT code warned that a state with a gap or unpaired electrons might lie lower, which wasn't pursued. Band edges are the bulk crystal's in the same functional, placed in the cell by the potential at its atoms. For the lower density, only each region's lowest site, and any undistorted rival of a distorted one, were relaxed again by r²SCAN in a wider cell, with spin where they had it and values on 2×3. The meshes leave a change of under about 0.03 eV between the densities unresolved. A site has spin only where a moment is given. Nothing has spin–orbit coupling.", "check_against_measurements": "This method failed its check against measurements: r²SCAN missed 14 segregation and partition energies at silicides and germanides by 0.46 eV (root mean square), against 0.28 eV for guessing zero, though nearly all of those rest on one study each and about half weren't at equilibrium. Its shifts at the lowest site missed 22 measured changes in the effective barrier, mostly at unknown densities of dopant, by 0.26 eV, against 0.29 eV for guessing no change, and had the right sign for only 11 of the 15 that were 0.1 eV or more. No measurement tested the segregation energy from the semiconductor's interior, which site is lowest, the barriers themselves, or any value in HSE06 or at the lower density.", "numerical_checks": "In 24 cases at contacts, r²SCAN single points in VASP came within 0.08 eV of our DFT code's for one segregation energy each and any shift, and a finer k-mesh moved those by up to 0.04 eV. A longer search found no lower site for that energy but for a form of Se in Si that only a dense sheet can take. A slab thinner by a fifth moved four dopants' energies at one contact by up to 0.07 eV from the semiconductor's interior and 0.13 eV from the metal's.", "limits": "This is one ordered interface at 0 K, with one dopant atom in each cell. It has no steps, dislocations, vacancies, clusters or second phases, which can dominate a real sample, and nothing tests whether so much of the dopant would dissolve.", "interface": "Calculated figures here are r²SCAN's, unless another method is named. C54-TiSi₂ (space group Fddd, with a = 8.23, b = 4.78 and c = 8.52 Å before straining) is laid with its (311) face on Si(111), and its [−1 2 1] direction along the semiconductor's [1 0 −1]. The semiconductor has r²SCAN's own lattice, and the contact is strained to fit it, by +1.2% along that direction and +4.1% across it, with a shear strain of 0.7%. That leaves it under a mean tension of 6.1 GPa, which a relaxed film lacks. That stress lowers a dopant's energy inside the contact by about 0.19 eV for each 5 Å³ that it adds, and does the opposite for one that shrinks the crystal. This orientation was picked because it fits a small cell, and needn't be the one in which a real film grows. The Si ends in a plane of 6 Si. The next plane has 8 Si and 4 Ti, and the one over it 8 Si and 4 Ti. The bonds from the semiconductor to the contact, up to 1.2 times the sum of the covalent radii, are 10 Si–Ti of 2.58 to 3.19 Å and 5 Si–Si of 2.35 to 2.54 Å. The slab has 29 Å of the semiconductor under 14 Å of the contact. The contact's far face is held on the strained crystal's sites, and is bare. Hydrogen closes every bond of the semiconductor's far face. The learned potential PET-MAD searched over where each crystal ends and how the two lie, with single atoms of Ti and Si added or removed, and r²SCAN relaxed 10 of its lowest structures. The lowest of those was taken. Short anneals with that potential then found no lower arrangement of the same atoms. The search may have missed a lower structure, and kept only abrupt ones, so any mixing or further reaction of the two crystals is left out. The structure wasn't compared with a measured one.", "definitions": "The segregation energy is that of the cell with Sn on the lowest site found at the interface, less that with it on the lowest found in one side's interior, both in place of Si. It is negative where the dopant prefers the interface, which reaches from about 4.6 Å under the boundary to 4.5 Å over it. The boundary is the height at which Si, below, meets C54-TiSi₂. The energies in sites count from that lowest site at the interface. Every cell is neutral and has one dopant, so in an interior too the dopants form a sheet. Its carriers can pass to the other side, 1 to 2 nm away, so that reference isn't a bulk crystal's at a set Fermi level. The shift is the doped cell's barrier for electrons less the clean cell's, from the electrostatic potential at the deep atoms of each side, so that it includes any band bending in the first 1 to 2 nm. The barrier for holes changes by as much the other way. A barrier lies between the Fermi level and a band edge of bulk Si, and is negative where the Fermi level is in that band. Sn was also tried in place of Ti or as an interstitial, with DFT only where the potential put that near the lowest. Sites that replace different atoms are compared at the chemical potentials that the crystals Si and TiSi₂ set.", "warnings": ["In r²SCAN the fit leaves C54-TiSi₂ under a mean tension of 6.1 GPa, which can move a misfitting dopant's energy there by tenths of an eV from a relaxed film's."], "dopant_density_in_1e14_per_cm2": 1.3, "segregation_energy_eV": {"from the interior of Si": {"r2SCAN": -0.5, "HSE06": -0.48}, "from the interior of C54-TiSi₂": {"r2SCAN": -0.83, "HSE06": -0.82}}, "electron_barrier_shift_eV": {"r2SCAN": -0.04, "HSE06": -0.04}, "lowest_site_at_the_interface": {"relaxed_in": "r2SCAN", "place": "the first atomic layer of Si", "sort": "in place of Si", "height_over_the_boundary_A": -0.8, "neighbours": "6 Si at 2.56 to 3.04 Å and 2 Ti at 3.09 to 3.16 Å", "replaces_atom": 110}, "partition_energy_eV": {"inside C54-TiSi₂ less inside Si": {"r2SCAN": 0.33, "HSE06": 0.34}}, "barriers_eV": {"r2SCAN": {"clean": {"for electrons": 0.29, "for holes": 0.49}, "doped": {"for electrons": 0.25, "for holes": 0.53}}, "HSE06": {"clean": {"for electrons": 0.42, "for holes": 0.73}, "doped": {"for electrons": 0.38, "for holes": 0.77}}}, "at_a_lower_density_in_r2SCAN": {"dopant_density_in_1e14_per_cm2": 0.43, "segregation_energy_eV": {"from the interior of Si": -0.49, "from the interior of C54-TiSi₂": -0.84}, "electron_barrier_shift_eV": -0.01, "neighbours_at_the_interface": "6 Si at 2.58 to 3.02 Å and 2 Ti at 3.08 to 3.16 Å"}, "sites": [{"relaxed_in": "r2SCAN", "place": "the interior of Si", "sort": "in place of Si", "height_over_the_boundary_A": -14.5, "neighbours": "4 Si at 2.51 to 2.54 Å", "replaces_atom": 61, "counts_as_the_interface": false, "energy_eV": {"r2SCAN": 0.5, "HSE06": 0.48}}, {"relaxed_in": "r2SCAN", "place": "the sixth atomic layer of Si", "sort": "in place of Si", "height_over_the_boundary_A": -8.2, "neighbours": "4 Si at 2.52 to 2.54 Å", "replaces_atom": 65, "counts_as_the_interface": false, "energy_eV": {"r2SCAN": 0.47}}, {"relaxed_in": "r2SCAN", "place": "the third atomic layer of Si", "sort": "in place of Si", "height_over_the_boundary_A": -4.1, "neighbours": "4 Si at 2.52 to 2.59 Å", "replaces_atom": 116, "counts_as_the_interface": true, "energy_eV": {"r2SCAN": 0.3, "HSE06": 0.28}, "electron_barrier_shift_eV": {"r2SCAN": 0.0, "HSE06": -0.01}}, {"relaxed_in": "r2SCAN", "place": "the second atomic layer of Si", "sort": "in place of Si", "height_over_the_boundary_A": -1.9, "neighbours": "4 Si at 2.56 to 2.69 Å and 1 Ti at 2.82 Å", "replaces_atom": 121, "counts_as_the_interface": true, "energy_eV": {"r2SCAN": 0.15}, "electron_barrier_shift_eV": {"r2SCAN": -0.05}}, {"relaxed_in": "r2SCAN", "place": "the second atomic layer of Si", "sort": "in place of Si", "height_over_the_boundary_A": -1.8, "neighbours": "4 Si at 2.57 to 2.68 Å and 1 Ti at 3.09 Å", "replaces_atom": 117, "counts_as_the_interface": true, "energy_eV": {"r2SCAN": 0.04, "HSE06": 0.02}, "electron_barrier_shift_eV": {"r2SCAN": -0.04, "HSE06": -0.05}}, {"relaxed_in": "r2SCAN", "place": "the first atomic layer of Si", "sort": "in place of Si", "height_over_the_boundary_A": -0.8, "neighbours": "6 Si at 2.56 to 3.04 Å and 2 Ti at 3.09 to 3.16 Å", "replaces_atom": 110, "counts_as_the_interface": true, "energy_eV": {"r2SCAN": 0.0, "HSE06": 0.0}, "electron_barrier_shift_eV": {"r2SCAN": -0.04, "HSE06": -0.04}}, {"relaxed_in": "r2SCAN", "place": "the interior of C54-TiSi₂", "sort": "in place of Si", "height_over_the_boundary_A": 7.7, "neighbours": "5 Ti at 2.68 to 2.86 Å and 3 Si at 2.73 to 2.81 Å", "replaces_atom": 192, "counts_as_the_interface": false, "energy_eV": {"r2SCAN": 0.85}}, {"relaxed_in": "r2SCAN", "place": "the interior of C54-TiSi₂", "sort": "in place of Si", "height_over_the_boundary_A": 9.9, "neighbours": "3 Si at 2.69 to 2.80 Å and 5 Ti at 2.71 to 2.87 Å", "replaces_atom": 197, "counts_as_the_interface": false, "energy_eV": {"r2SCAN": 0.83, "HSE06": 0.82}}], "change_in_an_electrons_potential_energy": {"about": "In r²SCAN, with the dopant on that lowest site: the median over the other atoms in slices of 4 Å, against the deep atoms of Si.", "height_over_the_boundary_A": [-30, -27, -23, -18, -14, -10, -6, -2, 2, 6, 9, 14], "eV": [0.0, 0.0, 0.0, 0.0, 0.0, 0.0, -0.01, 0.06, 0.04, 0.04, 0.04, 0.04]}, "structures": {"about": "Cartesian positions in Å, both relaxed in r²SCAN. The doped one has the lowest site at the interface, and began from PET-MAD's relaxed structure. Atoms count from 1.", "cell": [[-7.6993, 0.0, 0.0], [1.9248, -10.0016, 0.0], [0.0, 0.0, 59.6042]], "boundary_z": 38.16, "held_atoms": [1, 2, 8, 9, 15, 16, 22, 23, 29, 30, 36, 37, 43, 44, 45, 46, 47, 48, 181, 182, 183, 184, 185, 186, 205, 206, 207, 208, 209, 210], "clean": ["Si -0.005 -6.665 7.995", "Si -5.780 -5.554 8.754", "Si -5.777 -5.553 11.109", "Si -3.852 -4.442 11.896", "Si -3.850 -4.442 14.253", "Si -1.925 -3.331 15.039", "Si -1.923 -3.331 17.396", "Si -1.930 -3.331 7.995", "Si -0.005 -2.219 8.755", "Si -0.002 -2.219 11.110", "Si -5.777 -1.108 11.897", "Si -5.774 -1.108 14.254", "Si -1.925 -9.999 15.041", "Si -1.922 -9.998 17.399", "Si -3.855 -6.665 7.995", "Si -1.930 -5.553 8.755", "Si -1.927 -5.553 11.110", "Si -0.002 -4.443 11.897", "Si 0.000 -4.442 14.254", "Si -5.774 -3.331 15.040", "Si -5.772 -3.331 17.397", "Si -5.780 -3.331 7.995", "Si -3.855 -2.220 8.755", "Si -3.852 -2.219 11.110", "Si -1.927 -1.108 11.897", "Si -1.925 -1.108 14.254", "Si 1.925 -9.999 15.040", "Si 1.927 -9.998 17.398", "Si 1.920 -9.999 7.996", "Si -3.855 -8.887 8.755", "Si -3.852 -8.887 11.110", "Si -1.927 -7.776 11.897", "Si -1.925 -7.776 14.254", "Si 0.000 -6.665 15.041", "Si 0.003 -6.665 17.399", "Si -1.930 -9.999 7.996", "Si -0.005 -8.887 8.755", "Si -0.002 -8.887 11.110", "Si -5.777 -7.776 11.897", "Si -5.775 -7.776 14.254", "Si -3.849 -6.665 15.040", "Si -3.847 -6.664 17.398", "H -0.006 -6.665 6.500", "H -1.930 -3.330 6.500", "H -3.855 -6.665 6.500", "H -5.780 -3.330 6.500", "H 1.920 -9.999 6.501", "H -1.930 -9.998 6.501", "Si 0.002 -2.221 18.182", "Si 0.005 -2.221 20.539", "Si -5.770 -1.110 21.323", "Si -5.767 -1.110 23.679", "Si -1.918 -10.000 24.461", "Si -3.841 0.002 26.814", "Si 0.009 -8.898 27.601", "Si 0.013 -8.905 29.954", "Si -5.770 -7.782 30.723", "Si 0.003 -8.887 18.186", "Si 0.005 -8.887 20.544", "Si -5.769 -7.776 21.330", "Si -5.766 -7.776 23.689", "Si -3.843 -6.662 24.479", "Si -3.843 -6.660 26.840", "Si -1.912 -5.556 27.627", "Si -1.909 -5.555 29.989", "Si 0.002 -4.428 30.797", "Si -3.847 -2.221 18.183", "Si -3.844 -2.221 20.540", "Si -1.919 -1.110 21.326", "Si -1.917 -1.111 23.683", "Si 0.009 0.000 24.467", "Si -7.688 -0.001 26.822", "Si -3.839 -8.890 27.604", "Si -3.837 -8.890 29.958", "Si -1.905 -7.797 30.741", "Si -3.847 -8.887 18.184", "Si -3.845 -8.887 20.542", "Si -1.921 -7.775 21.329", "Si -1.920 -7.774 23.686", "Si 0.007 -6.666 24.473", "Si 0.008 -6.667 26.831", "Si -5.773 -5.549 27.622", "Si -5.778 -5.544 29.981", "Si -3.842 -4.434 30.739", "Si -5.771 -5.554 18.186", "Si -5.769 -5.553 20.544", "Si -3.844 -4.442 21.332", "Si -3.841 -4.440 23.691", "Si -1.914 -3.332 24.478", "Si -1.910 -3.331 26.839", "Si 0.013 -2.216 27.630", "Si 0.019 -2.213 29.995", "Si -5.746 -1.100 30.770", "Si -1.922 -5.553 18.185", "Si -1.920 -5.552 20.543", "Si 0.005 -4.442 21.329", "Si 0.008 -4.442 23.688", "Si -5.767 -3.329 24.475", "Si -5.765 -3.327 26.835", "Si -3.836 -2.214 27.612", "Si -3.829 -2.212 29.968", "Si -1.910 -1.112 30.788", "Si -5.774 -7.790 33.065", "Si -3.840 -6.678 33.782", "Si -3.822 -6.613 36.098", "Si -1.895 -5.645 37.032", "Si -0.009 -4.413 33.170", "Si -5.750 -3.319 33.932", "Si -5.720 -3.273 36.301", "Si -3.899 -2.225 37.466", "Si -1.898 -7.793 33.095", "Si 0.013 -6.664 33.854", "Si 0.045 -6.677 36.198", "Si -5.753 -5.545 36.970", "Si -3.858 -4.438 33.085", "Si -1.975 -3.354 33.979", "Si -1.959 -3.311 36.371", "Si 0.027 -2.187 37.013", "Si -5.744 -1.105 33.135", "Si -3.814 -0.003 33.952", "Si -3.743 -0.004 36.336", "Si 0.174 -8.879 37.071", "Si -1.901 -1.131 33.165", "Si -5.744 -9.991 33.901", "Si -5.620 -9.974 36.257", "Si -3.748 -8.755 37.034", "Ti -0.585 -0.309 39.518", "Ti -2.727 -4.400 39.128", "Si -2.671 -1.862 39.653", "Si -5.151 -3.692 39.618", "Si -0.505 -2.902 39.192", "Si -5.870 -1.144 39.292", "Ti -2.636 -8.344 41.699", "Ti -6.647 -2.582 41.297", "Si -4.844 -9.995 41.819", "Si -1.324 -1.669 41.788", "Si -4.409 -0.908 41.263", "Si -0.223 -9.242 41.332", "Ti 1.183 -6.410 44.045", "Ti -2.875 -0.623 43.548", "Si -1.046 -8.055 44.082", "Si -3.338 -9.756 44.017", "Si 1.277 -8.969 43.523", "Si -4.125 -7.315 43.566", "Ti 0.369 -5.284 39.558", "Ti -1.804 -9.588 38.938", "Si -1.866 -6.865 39.484", "Si -4.200 -8.688 39.406", "Si 0.282 -7.881 39.244", "Si -4.886 -6.035 39.141", "Ti -3.541 -3.333 41.757", "Ti -5.676 -7.571 41.178", "Si -5.774 -5.000 41.865", "Si -0.390 -6.683 41.729", "Si -3.433 -5.894 41.279", "Si -1.154 -4.240 41.383", "Ti 0.225 -1.395 44.049", "Ti -1.895 -5.629 43.549", "Si -2.006 -3.050 44.100", "Si -4.299 -4.763 44.017", "Si 0.313 -3.971 43.532", "Si -5.082 -2.299 43.587", "Ti -2.744 -4.474 46.310", "Ti -4.871 -8.693 45.804", "Si -4.969 -6.126 46.361", "Si 0.439 -7.808 46.278", "Si -2.665 -7.044 45.759", "Si -0.352 -5.357 45.844", "Ti -6.671 -2.546 48.572", "Ti -1.094 -6.762 48.063", "Si -1.200 -4.192 48.609", "Si -3.480 -5.863 48.547", "Si -6.568 -5.115 48.041", "Si -4.277 -3.416 48.095", "Ti -2.899 -0.589 50.856", "Ti -5.016 -4.821 50.359", "Si -5.063 -2.253 50.893", "Si 0.284 -3.974 50.809", "Si -2.791 -3.169 50.309", "Si -0.483 -1.494 50.405", "Ti -4.902 -8.685 53.062", "Ti -1.255 -2.908 52.556", "Si -1.350 -0.335 53.104", "Si -3.643 -2.025 53.033", "Si -6.732 -1.256 52.513", "Si -2.514 -9.568 52.584", "Ti -1.781 -9.472 46.307", "Ti -5.828 -3.692 45.814", "Si -5.926 -1.121 46.362", "Si -0.515 -2.813 46.288", "Si -3.613 -2.041 45.768", "Si -1.316 -0.356 45.839", "Ti -5.710 -7.545 48.574", "Ti -2.056 -1.761 48.064", "Si -0.240 -9.191 48.608", "Si -4.445 -0.860 48.547", "Si -7.531 -0.113 48.039", "Si -3.319 -8.417 48.092", "Ti -1.937 -5.592 50.855", "Ti -4.053 -9.821 50.362", "Si -4.098 -7.254 50.894", "Si 1.243 -8.979 50.807", "Si -1.828 -8.170 50.308", "Si 0.481 -6.492 50.409", "Ti -5.864 -3.684 53.062", "Ti -0.293 -7.909 52.556", "Si -0.388 -5.336 53.104", "Si -2.681 -7.026 53.033", "Si -5.769 -6.257 52.513", "Si -3.476 -4.567 52.584"], "doped": ["Si -0.005 -6.665 7.882", "Si -5.780 -5.554 8.641", "Si -5.781 -5.556 10.997", "Si -3.856 -4.446 11.784", "Si -3.856 -4.448 14.142", "Si -1.932 -3.337 14.928", "Si -1.932 -3.339 17.286", "Si -1.930 -3.331 7.882", "Si -0.005 -2.219 8.642", "Si -0.006 -2.222 10.997", "Si -5.781 -1.111 11.785", "Si -5.781 -1.114 14.142", "Si -1.932 -10.005 14.929", "Si -1.932 -10.007 17.287", "Si -3.855 -6.665 7.882", "Si -1.930 -5.553 8.641", "Si -1.931 -5.556 10.997", "Si -0.006 -4.446 11.784", "Si -0.007 -4.448 14.142", "Si -5.781 -3.337 14.928", "Si -5.782 -3.339 17.286", "Si -5.780 -3.331 7.882", "Si -3.855 -2.220 8.642", "Si -3.856 -2.222 10.997", "Si -1.931 -1.112 11.785", "Si -1.932 -1.114 14.142", "Si 1.918 -10.005 14.929", "Si 1.917 -10.007 17.287", "Si 1.920 -9.999 7.882", "Si -3.855 -8.887 8.642", "Si -3.856 -8.890 10.998", "Si -1.931 -7.779 11.785", "Si -1.931 -7.781 14.143", "Si -0.007 -6.671 14.930", "Si -0.007 -6.672 17.289", "Si -1.930 -9.999 7.883", "Si -0.005 -8.887 8.642", "Si -0.006 -8.890 10.998", "Si -5.781 -7.779 11.785", "Si -5.781 -7.781 14.143", "Si -3.856 -6.671 14.930", "Si -3.857 -6.672 17.288", "H -0.006 -6.665 6.387", "H -1.930 -3.330 6.387", "H -3.855 -6.665 6.387", "H -5.780 -3.330 6.387", "H 1.920 -9.999 6.387", "H -1.930 -9.998 6.388", "Si -0.008 -2.229 18.073", "Si -0.008 -2.231 20.430", "Si -5.783 -1.121 21.216", "Si -5.783 -1.123 23.573", "Si -1.934 -10.013 24.356", "Si -3.860 -0.013 26.711", "Si -0.010 -8.913 27.499", "Si -0.009 -8.920 29.854", "Si -5.791 -7.800 30.630", "Si -0.008 -8.896 18.074", "Si -0.008 -8.898 20.432", "Si -5.783 -7.788 21.218", "Si -5.784 -7.790 23.576", "Si -3.860 -6.678 24.364", "Si -3.863 -6.680 26.722", "Si -1.936 -5.573 27.505", "Si -1.940 -5.576 29.860", "Si -0.026 -4.459 30.656", "Si -3.857 -2.229 18.073", "Si -3.857 -2.231 20.431", "Si -1.933 -1.121 21.217", "Si -1.933 -1.123 23.575", "Si -0.008 -0.013 24.359", "Si -7.707 -0.016 26.716", "Si -3.860 -8.906 27.500", "Si -3.860 -8.908 29.856", "Si -1.929 -7.808 30.632", "Si -3.857 -8.896 18.073", "Si -3.858 -8.898 20.431", "Si -1.934 -7.787 21.218", "Si -1.935 -7.788 23.575", "Si -0.009 -6.681 24.363", "Si -0.011 -6.685 26.720", "Si -5.790 -5.568 27.508", "Si -5.797 -5.569 29.865", "Si -3.865 -4.456 30.629", "Si -5.782 -5.562 18.076", "Si -5.782 -5.563 20.435", "Si -3.857 -4.452 21.223", "Si -3.858 -4.453 23.583", "Si -1.931 -3.343 24.371", "Si -1.929 -3.344 26.732", "Si -0.006 -2.230 27.528", "Si -0.003 -2.229 29.895", "Si -5.767 -1.115 30.678", "Si -1.932 -5.561 18.075", "Si -1.933 -5.563 20.434", "Si -0.008 -4.453 21.222", "Si -0.008 -4.455 23.581", "Si -5.783 -3.342 24.370", "Si -5.783 -3.342 26.731", "Si -3.855 -2.229 27.512", "Si -3.851 -2.228 29.872", "Si -1.932 -1.127 30.693", "Si -5.797 -7.807 32.977", "Si -3.863 -6.699 33.707", "Si -3.860 -6.612 36.030", "Si -1.913 -5.704 36.996", "Si -0.043 -4.457 33.015", "Si -5.800 -3.357 33.771", "Si -5.905 -3.407 36.108", "Sn -3.955 -2.252 37.309", "Si -1.923 -7.803 32.986", "Si -0.013 -6.688 33.772", "Si 0.018 -6.724 36.128", "Si -5.805 -5.597 36.920", "Si -3.882 -4.468 32.976", "Si -1.986 -3.380 33.838", "Si -1.868 -3.449 36.208", "Si -0.015 -2.228 36.927", "Si -5.765 -1.116 33.048", "Si -3.831 0.000 33.857", "Si -3.762 0.174 36.236", "Si 0.190 -8.886 37.045", "Si -1.920 -1.141 33.075", "Si -5.764 -10.006 33.822", "Si -5.639 -10.010 36.184", "Si -3.801 -8.739 36.986", "Ti -0.595 -0.275 39.547", "Ti -2.698 -4.408 39.124", "Si -2.625 -1.854 39.695", "Si -5.139 -3.707 39.640", "Si -0.465 -2.877 39.142", "Si -5.882 -1.088 39.347", "Ti -2.642 -8.335 41.692", "Ti -6.639 -2.575 41.291", "Si -4.841 -9.981 41.823", "Si -1.312 -1.656 41.797", "Si -4.392 -0.903 41.267", "Si -0.232 -9.225 41.334", "Ti 1.185 -6.403 44.043", "Ti -2.872 -0.616 43.552", "Si -1.046 -8.048 44.080", "Si -3.336 -9.750 44.017", "Si 1.279 -8.961 43.529", "Si -4.121 -7.309 43.567", "Ti 0.373 -5.270 39.559", "Ti -1.798 -9.558 38.943", "Si -1.862 -6.860 39.469", "Si -4.208 -8.653 39.373", "Si 0.283 -7.864 39.224", "Si -4.884 -6.026 39.101", "Ti -3.531 -3.333 41.758", "Ti -5.678 -7.562 41.168", "Si -5.772 -4.996 41.868", "Si -0.386 -6.674 41.728", "Si -3.434 -5.890 41.268", "Si -1.146 -4.229 41.373", "Ti 0.230 -1.386 44.048", "Ti -1.894 -5.622 43.544", "Si -2.001 -3.045 44.100", "Si -4.297 -4.757 44.016", "Si 0.317 -3.962 43.534", "Si -5.076 -2.292 43.586", "Ti -2.741 -4.469 46.310", "Ti -4.869 -8.686 45.804", "Si -4.967 -6.120 46.360", "Si 0.442 -7.804 46.278", "Si -2.663 -7.038 45.757", "Si -0.350 -5.352 45.842", "Ti -6.670 -2.542 48.571", "Ti -1.092 -6.759 48.062", "Si -1.199 -4.188 48.609", "Si -3.478 -5.858 48.547", "Si -6.566 -5.111 48.041", "Si -4.276 -3.413 48.094", "Ti -2.898 -0.587 50.856", "Ti -5.016 -4.820 50.359", "Si -5.063 -2.251 50.893", "Si 0.284 -3.973 50.809", "Si -2.790 -3.167 50.310", "Si -0.482 -1.492 50.405", "Ti -4.902 -8.685 53.062", "Ti -1.255 -2.908 52.556", "Si -1.350 -0.335 53.104", "Si -3.643 -2.025 53.033", "Si -6.732 -1.256 52.513", "Si -2.514 -9.568 52.584", "Ti -1.779 -9.466 46.307", "Ti -5.825 -3.687 45.813", "Si -5.924 -1.115 46.363", "Si -0.511 -2.809 46.290", "Si -3.609 -2.035 45.768", "Si -1.313 -0.351 45.838", "Ti -5.709 -7.541 48.574", "Ti -2.054 -1.758 48.063", "Si -0.238 -9.188 48.608", "Si -4.444 -0.857 48.547", "Si -7.528 -0.109 48.040", "Si -3.319 -8.413 48.091", "Ti -1.937 -5.590 50.855", "Ti -4.052 -9.819 50.363", "Si -4.098 -7.252 50.894", "Si 1.244 -8.977 50.807", "Si -1.826 -8.167 50.308", "Si 0.481 -6.490 50.409", "Ti -5.864 -3.684 53.062", "Ti -0.293 -7.909 52.556", "Si -0.388 -5.336 53.104", "Si -2.681 -7.026 53.033", "Si -5.769 -6.257 52.513", "Si -3.476 -4.567 52.584"]}, "run_times": ["r²SCAN relaxation in our DFT code, 18 runs (210 atoms): 187 to 363 s each on 16 vCPUs (AMD EPYC).", "search of the dopant's sites with the learned potential PET-MAD (210 atoms): 1,531 s on 16 vCPUs (AMD EPYC).", "r²SCAN single point in our DFT code, 24 runs (210 atoms): 120 to 654 s each on 16 vCPUs (AMD EPYC).", "HSE06 single point in our DFT code, 6 runs (210 atoms): 425 to 676 s each on 60 vCPUs (Intel Xeon).", "HSE06 single point in our DFT code, 6 runs (210 atoms): 208 to 310 s each on 32 vCPUs (AMD EPYC).", "r²SCAN relaxation in our DFT code, 4 runs (630 atoms): 681 to 1,731 s each on 60 vCPUs (AMD EPYC, Intel Xeon).", "run in our DFT code that needed a larger machine (630 atoms): 807 s on 60 vCPUs (Intel Xeon).", "r²SCAN single point in our DFT code, 4 runs (630 atoms): 330 to 849 s each on 60 vCPUs (AMD EPYC, Intel Xeon).", "r²SCAN band edges of a bulk crystal in our DFT code, 2 runs (2 atoms): 5 s each on 16 vCPUs (AMD EPYC).", "HSE06 band edges of a bulk crystal in our DFT code (2 atoms): 7 s on 16 vCPUs (AMD EPYC)."]}